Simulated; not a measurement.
{"formula": "(C6H6O2)(C10H2N4)", "space_group": "P-1", "property": "refractive index and optical absorption", "method": {"name": "r²SCAN+rVV10 by independent particles, moved to HSE06's gap, without excitons, local fields, phonons or spin–orbit coupling", "program": "dft", "known_error": "In our tests on three crystals of molecules or rare-gas atoms the refractive index was 6 to 9% too high, partly because their relaxed cells are denser than the measured ones."}, "notes": ["Local fields, which are strong in a molecule or a molecular ion, would lower the index most along its bonds, and can halve the birefringence, though they hardly changed a carbonate's.", "The onsets rest on HSE06's gap, which is too narrow in such crystals, and leave out excitons, which lower a real edge and so take back much of that error, or reverse it. In our two tests, that gap lay 0.3 and 0.4 eV above the measured edge of absorption."], "caution": "Some of these results are doubtful; see the notes after them.", "values": {"refractive_index_at_long_wavelengths": 1.94, "electronic_permittivity": 3.79, "refractive_index_at_589_nm": 1.44, "refractive_index_at_589_nm_by_polarisation": {"at 12° from b": 0.17, "at 31° from a": 1.92, "at 25° from c": 2.22}, "birefringence_at_long_wavelengths": 0.504, "birefringence_at_589_nm": 2.057, "abbe_number": null, "onset_of_direct_absorption_at_1_per_μm_eV": 1.67, "onset_above_band_gap_eV": 0.14, "onset_of_direct_absorption_at_10_per_μm_eV": 1.78, "direct_absorption_at_589_nm_per_μm": 5.1, "efficiency_of_an_ideal_solar_cell_0.5_μm_thick_by_direct_absorption_percent": 15.4}, "structure": {"cell": {"a": 6.331, "b": 7.108, "c": 8.196, "alpha": 109.95, "beta": 110.5, "gamma": 91.74}, "sites": [["C", "2i", 0.0264, 0.0868, 0.187], ["C", "2i", 0.1091, 0.4867, 0.8758], ["C", "2i", 0.1075, 0.6319, 0.1862], ["C", "2i", 0.1712, 0.0525, 0.9451], ["C", "2i", 0.1971, 0.1385, 0.1327], ["C", "2i", 0.2169, 0.4717, 0.7472], ["C", "2i", 0.216, 0.6179, 0.0623], ["C", "2i", 0.2114, 0.7685, 0.3762], ["H", "2i", 0.0482, 0.1534, 0.3334], ["H", "2i", 0.3136, 0.0251, 0.7666], ["H", "2i", 0.3502, 0.2459, 0.2353], ["H", "2i", 0.3802, 0.7101, 0.1085], ["O", "2i", 0.3367, 0.1133, 0.8953], ["N", "2i", 0.287, 0.8803, 0.5307], ["N", "2i", 0.3025, 0.4562, 0.6406]], "relaxed_in": "r²SCAN+rVV10", "starting_structure": "a measured one from the Crystallography Open Database"}, "ground_state": {"method": "r²SCAN+rVV10", "program": "dft", "energy_above_hull_meV_per_atom": 347, "magnetic_order": "none"}, "notes_on_the_results": {"notes": ["Every transition is moved up by 0.67 eV, which makes the least direct gap 1.67 eV, as in HSE06. The band gap in HSE06 is 1.53 eV, and without phonons nothing is absorbed between the two.", "The transition across r²SCAN+rVV10's least direct gap, at Γ, is weak: its Kane energy 2|p|²/m is 0.19 eV, as a mean over polarisations. The first transition at that point whose mean Kane energy is 1 eV or more lies 2.51 eV higher.", "Some polarisation reaches 1 per μm at 1.67 eV, and each has done so by 2.67 eV. But they don't all reach it at once until 4.05 eV.", "Up to 9 eV, the mean ε₂, smoothed by 0.1 eV, has 6 peaks, of which the lowest in energy and the most prominent are 2.5 at 1.8 eV, 5.0 at 4.4 eV, 3.9 at 5.3 eV and 2.0 at 6.9 eV.", "Light of 589 nm lies above the direct gap, so the index there is the real part of a complex one, which we haven't tested and which can change fast with the wavelength. The mean index rises by 0.0186 from 656 to 486 nm, for an Abbe number of 23.5, which doesn't count, since the crystal absorbs at or near those wavelengths.", "The mean indices, the absorption, its onsets and the efficiency are from n and k averaged over the three principal polarisations, whose permittivities are the eigenvalues of the complex tensor. The electronic permittivity is the mean of those eigenvalues in the static limit, and so needn't be the mean index squared. At 589 nm the three polarisations have indices of 0.17, 1.92 and 2.22, and coefficients 4πk/λ of 14, 0.24 and 0.64 per μm. The onsets that are given for single polarisations are for linear ones, which needn't be these. Where the polarisations differ much, a real film or powder can be far from their mean, depending on its grains' size and orientation. For the first polarisation, ε₁ is negative, and a flat face would reflect 63% of the light, so the coefficient says how fast light dies away inside the crystal, and not how much of a beam is absorbed. Strong transitions at lower photon energies push at least one polarisation's ε₁ near or below zero there. Local fields and those transitions' lifetimes would move and weaken that resonance, so the values at this wavelength are only rough.", "Sunlight (AM1.5G) offers 27.9 mA/cm² above the band gap of 1.53 eV, of which a film 500 nm thick on a mirror, with no reflection at its front, absorbs 13.8 by direct transitions. With only the radiative loss of a perfect absorber with that gap, a film's efficiency would be 15.4%.", "The remaining notes are on the crystal's structure and ground state.", "In our tests on crystals of molecules, so narrow a gap in r²SCAN+rVV10 was typically 25 to 40% narrower than HSE06's, which may itself be too narrow."]}, "run_times": {"this_property": ["HSE06 single point with band energies (30 atoms, 48 k-points, bands at 4 k-points): 23 s on 32 vCPUs (AMD EPYC).", "r²SCAN+rVV10 single point with independent-particle optics (30 atoms, 120 k-points, 128 bands, k·p interpolation between the k-points): 30 s on 16 vCPUs (AMD EPYC).", "r²SCAN+rVV10 single point with independent-particle optics (30 atoms, 120 k-points, 1 k-point for the optics, 37 empty bands): 26 s on 16 vCPUs (AMD EPYC).", "Together these used 27 vCPU-minutes."]}}